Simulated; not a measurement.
{"formula": "CaTiO3", "space_group": "Pm-3m", "property": "relaxed structure and ground state", "method": {"name": "AM05", "program": "VASP 6.6.1", "in_general": "The crystal is relaxed with density functional theory in VASP, a plane-wave PAW code, using AM05, a GGA functional, with spin. DFT starts from a learned potential's guess (PET-MAD or PET-OMat) where that lies near the starting structure, and from the starting structure too where the guess goes far. A few collinear magnetic orders are tried wherever a moment survives, and the relaxation keeps the starting symmetry unless such an order lowers it. All this is at 0 K, for perfectly ordered crystals, without zero-point energy, spin–orbit coupling, a Hubbard U or long-range dispersion forces. VASP gives the energies, forces and stresses, and our own optimiser moves the atoms and the cell, with the stress corrected for the finite cutoff."}, "structure": {"cell": {"a": 3.845}, "sites": [["Ca", "1a", 0, 0, 0], ["Ti", "1b", 0.5, 0.5, 0.5], ["O", "3c", 0, 0.5, 0.5]], "relaxed_in": "AM05", "starting_structure": "a calculated one from the Materials Project", "before_relaxation": {"space_group": "Pm-3m", "cell": {"a": 3.889}, "sites": [["Ca", "1a", 0, 0, 0], ["Ti", "1b", 0.5, 0.5, 0.5], ["O", "3c", 0, 0.5, 0.5]]}}, "values": {"volume_Å3_per_atom": 11.37, "density_g_per_cm3": 3.97, "band_gap_eV": 1.87, "least_direct_gap_eV": 2.32, "magnetic_order": "none"}, "notes_on_the_results": {"notes": ["Relaxed CaTiO₃: space group Pm-3m, 5 atoms in the primitive cell, 11.37 Å³ per atom, 3.97 g/cm³", "Neighbours: Ca has 12 O at 2.72 Å [CaO₁₂ cuboctahedron]. Ti has 6 O at 1.92 Å [TiO₆ octahedron]. O has 2 Ti at 1.92 Å (180° apart) and 4 Ca at 2.72 Å. The shortest Ca–Ti distance is 3.33 Å, Ca–Ca 3.84 Å and Ti–Ti 3.84 Å.", "Elemental O couldn't be calculated in AM05, so there is no formation energy.", "Magnetism: no moments survive from a start with parallel spins.", "Band gap (AM05): 1.87 eV, indirect, from R to Γ. The least direct gap is 2.32 eV, at Γ."], "on_the_method": {"caveats": ["At room temperature the crystal is orthorhombic, so a measurement may be of that form and not of this one."]}}, "run_times": {"this_calculation": ["VASP, AM05 single point, 2 runs (5 atoms): 17 s (5×5×5 k-mesh, spin-polarised, light settings) and 17 s (500 k-points) on 16 vCPUs (AMD EPYC).", "The learned potential PET-OMat, finite-difference Hessian to precondition DFT's relaxation (5 atoms): 8 s on 4 vCPUs (AMD EPYC).", "VASP, AM05 relaxation (5 atoms, 5×5×5 k-mesh, 3 steps): 17 s on 16 vCPUs (Intel Xeon).", "VASP, AM05 single point with band energies (5 atoms, 256 k-points, bands at 89 k-points): 29 s on 16 vCPUs (AMD EPYC).", "Together these used 22 vCPU-minutes."]}}